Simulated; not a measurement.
{"material": "amorphous Si₅₁Ca₄₉ oxynitride with 34% N", "family": "silicate glasses and oxynitrides", "design": {"base": "Si", "second": "Ca", "second_percent": 49, "third": null, "third_percent": 0, "fourth": null, "fourth_percent": 0, "nitrogen": 34}, "nominal_atomic_percent": {"Ca": 21.39, "N": 19.16, "O": 37.19, "Si": 22.26}, "method": "One cell of this glass, which learned potentials quenched from the melt and DFT then relaxed. One cell's values scatter about the glass's. Springs kept the hot anions from pairing. So fast a quench leaves more disorder than a real glass has, and the composition may really crystallise or unmix. VASP then calculated the cells in r²SCAN+rVV10 at one k-point, without spin. A cell counts as relaxed if no force is over 0.15 eV/Å. A learned potential proposes how the ions follow a strain or a field, and directions in which it slides are pinned. That can leave one cell's modulus a fifth too high. The moduli are Voigt's averages, an upper bound. Neighbours are counted within 1.32 times the cation's usual distance to its three nearest anions, and their means are over the cations. The mean bond length averages each kind of bond's median. The formation energy is from the elements' crystals and molecules, whose runs had their own cutoff and k-meshes, with no correction. The electrons' responses are plain r²SCAN's. The spectrum is of independent electrons on a finer mesh, with the empty bands raised by HSE06's shift. Tauc's line is fitted where α is 30,000 to 200,000 per cm, and no gap is given where it ends well below the cells' lowest transitions. The index is at 633 nm, from ε∞ in a finite field, with that spectrum's dispersion.", "check_against_measurements": {"summary": "Against measurements on dense films and bulk glasses of oxides and oxynitrides, this method's mean error, and its root-mean-square error in a change, were: density 1% low and 5% (45 cases); Young's modulus 18% low and 21% (29 cases); index 1% high and 3% (34 cases); dielectric constant κ 3% low and 37% (76 cases); Tauc gap 13% low and 23% (31 cases, and 1 with no value). Over amorphous materials of all sorts, they were 1% high and 2% for 50 bond lengths, and 1% high and 13% for 53 coordination numbers. No formation energy or thermal conductivity was compared.", "properties": {"density": {"bar": "met", "least_change_taken_as_resolved": "12%"}, "Young's modulus": {"bar": "missed, with an error in a change of 21% (23% among films), against a bar of 11% and 64% for predicting no change", "least_change_taken_as_resolved": "26%"}, "refractive index": {"bar": "missed, with an error in a change of 4.1% among films, against a bar of 3.5% and 19% for predicting no change", "least_change_taken_as_resolved": "7%"}, "dielectric constant κ": {"bar": "missed, with an error in a change of 37% (45% among films), against a bar of 15% and 90% for predicting no change", "least_change_taken_as_resolved": "45%"}, "Tauc gap": {"bar": "missed, with an error in a change of 23%, against a bar of 9% and 39% for predicting no change", "least_change_taken_as_resolved": "26%"}, "mean bond length": {"bar": "missed, with an error in a change of 2.7% among films, against a bar of 2% and 22% for predicting no change", "least_change_taken_as_resolved": "4%"}, "mean coordination number": {"bar": "missed, with an error in a change of 13% (15% among films), against a bar of 10% and 69% for predicting no change", "least_change_taken_as_resolved": "17%"}}}, "atoms_in_the_cell": {"Ca": 22, "N": 20, "O": 38, "Si": 23}, "density_g_per_cm3": 2.88, "youngs_modulus_gpa": 75.653, "mean_coordination": 4.844, "mean_bond_length_angstrom": 2.09, "formation_energy_ev_per_atom": -2.536, "static_dielectric_constant": 11.675, "refractive_index": 1.793, "tauc_gap_ev": 4.982, "bulk_modulus_gpa": 68.576, "shear_modulus_gpa": 28.741, "electronic_dielectric_constant": 3.132, "hse06_gap_between_levels_at_gamma_ev": 4.124, "failures": [], "structure_from_the_learned_potential": {"cubic_cell_side_angstrom": 11.163, "positions_angstrom": {"Ca": [[4.399, 3.87, 8.557], [11.028, 8.334, 5.631], [3.25, 6.214, 10.452], [3.417, 1.085, 3.635], [6.708, 1.965, 2.407], [3.358, 4.748, 2.516], [0.582, 0.122, 1.768], [8.773, 6.927, 4.101], [8.644, 2.179, 5.112], [0.122, 0.319, 6.551], [2.4, 8.299, 2.707], [8.721, 6.594, 0.005], [2.872, 9.447, 9.624], [8.776, 10.863, 8.937], [5.71, 6.186, 5.669], [11.156, 6.37, 8.838], [2.831, 1.591, 0.143], [8.25, 10.258, 1.147], [10.941, 4.432, 6.364], [2.975, 0.916, 7.955], [6.096, 10.471, 4.496], [5.666, 8.155, 8.421]], "N": [[4.329, 11.022, 11.038], [10.302, 3.707, 4.031], [7.184, 10.873, 6.674], [4.89, 10.356, 8.488], [4.985, 1.634, 7.124], [8.987, 3.119, 7.174], [0.335, 2.262, 10.955], [6.65, 9.439, 10.749], [9.185, 2.563, 1.718], [8.513, 9.231, 4.742], [6.692, 0.789, 9.301], [6.521, 6.84, 0.942], [6.621, 3.609, 8.753], [10.657, 1.162, 8.514], [6.346, 2.502, 0.211], [8.84, 2.596, 10.002], [9.943, 0.265, 11.122], [11.065, 3.977, 8.716], [1.968, 5.733, 6.542], [7.409, 8.008, 6.896]], "O": [[1.494, 11.116, 10.082], [6.667, 6.343, 3.703], [4.335, 6.143, 7.965], [9.665, 9.651, 7.154], [4.022, 2.757, 1.646], [1.262, 1.847, 3.117], [10.111, 10.134, 2.774], [3.598, 8.142, 6.617], [2.02, 10.254, 7.066], [7.533, 5.493, 7.037], [3.95, 10.431, 5.154], [9.983, 0.46, 4.869], [3.776, 5.874, 4.419], [4.003, 3.825, 6.005], [2.094, 7.381, 8.717], [0.784, 2.365, 5.742], [4.399, 4.458, 10.851], [2.435, 2.748, 9.293], [10.968, 4.745, 1.648], [4.52, 7.922, 10.419], [10.841, 7.608, 3.475], [5.8, 4.449, 2.041], [4.71, 8.856, 1.631], [0.722, 8.982, 1.438], [9.164, 8.197, 1.492], [1.931, 4.101, 4.25], [8.448, 5.194, 2.243], [2.073, 6.282, 1.442], [5.344, 2.012, 4.375], [9.855, 6.576, 6.492], [8.925, 6.828, 8.948], [6.646, 3.526, 5.94], [1.817, 8.954, 4.8], [7.902, 0.286, 3.32], [1.509, 4.709, 10.75], [2.831, 10.728, 2.04], [5.356, 0.082, 2.474], [11.013, 6.664, 11.019]], "Si": [[4.354, 10.493, 1.465], [1.02, 3.416, 9.83], [8.474, 6.802, 7.405], [2.879, 9.492, 5.892], [9.719, 2.037, 0.229], [5.658, 10.714, 10.043], [6.795, 5.772, 2.198], [8.173, 9.474, 6.411], [9.724, 3.98, 2.428], [2.934, 6.816, 7.421], [0.086, 0.745, 10.047], [0.682, 2.888, 4.204], [5.698, 8.2, 0.386], [9.118, 10.606, 4.0], [5.231, 2.656, 5.835], [10.549, 8.575, 2.213], [5.18, 3.527, 0.723], [7.096, 2.439, 9.875], [0.734, 5.67, 0.724], [5.967, 0.343, 7.706], [7.495, 3.873, 7.387], [2.862, 4.918, 5.36], [9.866, 2.73, 8.579]]}}, "structure_relaxed_by_dft": {"cubic_cell_side_angstrom": 11.168, "positions_angstrom": {"Ca": [[4.416, 3.872, 8.571], [11.028, 8.346, 5.635], [3.254, 6.222, 10.45], [3.418, 1.084, 3.63], [6.679, 1.964, 2.411], [3.343, 4.755, 2.509], [0.565, 0.122, 1.778], [8.763, 6.936, 4.131], [8.666, 2.2, 5.068], [0.126, 0.309, 6.557], [2.401, 8.3, 2.719], [8.715, 6.617, 11.163], [2.879, 9.452, 9.6], [8.768, 10.895, 8.91], [5.703, 6.15, 5.674], [11.157, 6.377, 8.845], [2.83, 1.587, 0.164], [8.249, 10.268, 1.151], [10.971, 4.436, 6.369], [2.957, 0.928, 7.968], [6.095, 10.563, 4.524], [5.665, 8.148, 8.419]], "N": [[4.331, 11.033, 11.042], [10.321, 3.694, 4.035], [7.188, 10.877, 6.705], [4.892, 10.351, 8.497], [4.974, 1.63, 7.136], [9.006, 3.107, 7.161], [0.343, 2.261, 10.954], [6.651, 9.446, 10.766], [9.198, 2.57, 1.715], [8.496, 9.25, 4.739], [6.689, 0.794, 9.314], [6.537, 6.85, 0.952], [6.634, 3.598, 8.741], [10.664, 1.162, 8.516], [6.364, 2.519, 0.21], [8.85, 2.605, 10.001], [9.951, 0.274, 11.123], [11.078, 3.977, 8.719], [1.973, 5.719, 6.542], [7.407, 8.0, 6.882]], "O": [[1.504, 11.126, 10.073], [6.666, 6.343, 3.721], [4.334, 6.132, 7.97], [9.661, 9.652, 7.15], [4.037, 2.76, 1.651], [1.27, 1.834, 3.116], [10.093, 10.138, 2.771], [3.599, 8.138, 6.622], [2.033, 10.253, 7.086], [7.546, 5.482, 7.021], [3.952, 10.433, 5.156], [9.994, 0.463, 4.875], [3.777, 5.871, 4.412], [4.014, 3.822, 5.996], [2.096, 7.376, 8.719], [0.809, 2.351, 5.751], [4.412, 4.47, 10.85], [2.447, 2.757, 9.309], [10.99, 4.746, 1.663], [4.533, 7.924, 10.415], [10.817, 7.614, 3.487], [5.803, 4.458, 2.047], [4.689, 8.854, 1.624], [0.723, 8.99, 1.458], [9.164, 8.215, 1.472], [1.94, 4.084, 4.249], [8.453, 5.193, 2.269], [2.071, 6.306, 1.441], [5.357, 1.974, 4.389], [9.866, 6.58, 6.496], [8.922, 6.815, 8.947], [6.653, 3.51, 5.938], [1.811, 8.957, 4.81], [7.908, 0.33, 3.341], [1.509, 4.724, 10.76], [2.826, 10.748, 2.035], [5.36, 0.072, 2.47], [10.997, 6.667, 11.029]], "Si": [[4.348, 10.494, 1.46], [1.027, 3.426, 9.841], [8.474, 6.798, 7.4], [2.882, 9.49, 5.9], [9.73, 2.047, 0.226], [5.662, 10.715, 10.051], [6.799, 5.78, 2.211], [8.161, 9.475, 6.411], [9.738, 3.986, 2.434], [2.931, 6.807, 7.42], [0.089, 0.743, 10.048], [0.69, 2.876, 4.207], [5.702, 8.202, 0.392], [9.115, 10.621, 4.006], [5.233, 2.645, 5.843], [10.544, 8.579, 2.216], [5.194, 3.542, 0.723], [7.108, 2.442, 9.876], [0.73, 5.685, 0.731], [5.959, 0.342, 7.723], [7.513, 3.863, 7.377], [2.865, 4.913, 5.358], [9.879, 2.731, 8.576]]}}, "run_times": ["melt and quench on the learned potential PET-MAD-S 1.6 (with VASP's single points, to correct its pressure), 6 runs (96 to 103 atoms): 7,054 to 10,875 s each on 4 vCPUs (AMD EPYC).", "r²SCAN+rVV10 relaxation in VASP, 6 runs (96 to 103 atoms): 418 to 603 s each on 16 vCPUs (AMD EPYC).", "r²SCAN response to a field in VASP, 4 runs (96 to 103 atoms): 1,016 to 2,042 s each on 16 vCPUs (AMD EPYC, Intel Xeon).", "r²SCAN response to a field in VASP (again, by damped steps, as the Born charges had missed their sum rule) (103 atoms): 3,196 s on 16 vCPUs (AMD EPYC).", "r²SCAN+rVV10 force constants in VASP, 4 runs (96 to 103 atoms): 310 to 805 s each on 16 vCPUs (AMD EPYC).", "r²SCAN+rVV10 elastic constants in VASP, 6 runs (96 to 103 atoms): 794 to 1,726 s each on 16 vCPUs (AMD EPYC, Intel Xeon).", "HSE06 levels in VASP, 4 runs (96 to 103 atoms): 137 to 289 s each on 16 vCPUs (AMD EPYC, Intel Xeon).", "r²SCAN optical spectrum in VASP, 4 runs (96 to 103 atoms): 545 to 930 s each on 16 vCPUs (AMD EPYC, Intel Xeon)."]}